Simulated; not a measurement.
{"formula": "Sr3Al2Si2", "space_group": "Immm", "property": "Seebeck coefficient against doping and temperature", "of": {"carriers": "holes"}, "method": {"name": "Boltzmann equation at a constant relaxation time, on HSE06's bands with spin–orbit coupling, as our own script fitted them to its levels and r²SCAN's", "program": "The DFT code and BoltzTraP2 26.3.1", "known_error": "In our tests on five undoped semimetals at 300 K, it had the wrong sign in two, and missed the measured coefficients by 8 to 79 μV/K, while it gave another, Fe₂VAl, a false gap of about 1 eV. In later tests with the DFT code on ScAs and WSi₂, whose bands overlap by over 1 eV, it had the right signs, and missed their small coefficients by up to 7 μV/K. Our only test on a doped crystal whose bands overlap by over 0.1 eV in r²SCAN was Cu₃SbSe₄, which is really a semiconductor, and there it missed measured coefficients by up to 370 μV/K. Our checks add no k-points between the lines that a note describes, so a value can occasionally be off by several times what they show, above all where many bands cross near an edge, as in a supercell."}, "notes": ["Each mass is that of one parabolic band with as many holes and the same conductivity or Seebeck coefficient. Those are of the holes alone, and count the undoped crystal's own among them. The Seebeck mass is null where no such band was found.", "The values without an axis are for grains of all orientations side by side.", "While one sign of carrier conducts, the coefficient depends on how the relaxation time changes with energy, and not on its length. The second set of values has scattering in proportion to the density of states, which in doped crystals missed measurements by more, nearly always falling short, and sometimes had the wrong sign. Among undoped semimetals it had the measured sign in CoSi, NbP, NbAs, TaAs and ScAs, but on r²SCAN's bands not in Fe₂VAl.", "Doping only moves the Fermi level in the static crystal's bands, which is crude at 10²¹ per cm³. Phonon drag and polarons are left out, and whether the crystal can be so doped or so heated isn't calculated."], "caution": "Some of these results are doubtful; see the notes after them.", "structure": {"cell": {"a": 4.206, "b": 4.85, "c": 19.185}, "sites": [["Sr", "2a", 0, 0, 0], ["Sr", "4j", 0.5, 0, 0.1848], ["Al", "4i", 0, 0, 0.4331], ["Si", "4j", 0.5, 0, 0.3612]], "relaxed_in": "r²SCAN", "starting_structure": "a measured one from the Crystallography Open Database"}, "values": {"net_doping_per_cm3": [1e+18, 1e+19, 1e+20, 1e+21], "seebeck_coefficient_microvolt_per_K": {"300 K": [-2, -2, -2, -5], "600 K": [-4, -4, -4, -8], "900 K": [-7, -7, -7, -10]}, "seebeck_coefficient_with_scattering_by_density_of_states_microvolt_per_K": {"300 K": [-11, -11, -11, 9], "600 K": [-6, -6, -5, 10], "900 K": [0, 0, 0, 7]}, "seebeck_coefficient_by_axis_microvolt_per_K": {"a": {"300 K": [-9, -9, -10, -14], "600 K": [-18, -18, -18, -22], "900 K": [-24, -24, -24, -28]}, "b": {"300 K": [9, 9, 9, 4], "600 K": [14, 14, 14, 8], "900 K": [17, 17, 17, 9]}, "c": {"300 K": [-11, -11, -12, -24], "600 K": [-27, -27, -28, -38], "900 K": [-43, -44, -44, -45]}}, "conductivity_over_relaxation_time_1e18_per_ohm_m_s": {"300 K": [120, 120, 120, 120], "600 K": [120, 120, 120, 120], "900 K": [120, 120, 120, 120]}, "conductivity_over_relaxation_time_by_axis_1e18_per_ohm_m_s": {"a": {"300 K": [200, 200, 200, 170], "600 K": [200, 200, 200, 170], "900 K": [200, 200, 190, 170]}, "b": {"300 K": [160, 160, 160, 180], "600 K": [160, 160, 160, 170], "900 K": [160, 160, 160, 170]}, "c": {"300 K": [11, 11, 11, 9.0], "600 K": [11, 11, 11, 8.8], "900 K": [11, 11, 11, 8.9]}}, "undoped_seebeck_coefficient_microvolt_per_K": {"300 K": -2, "600 K": -4, "900 K": -7}, "undoped_seebeck_coefficient_with_scattering_by_density_of_states_microvolt_per_K": {"300 K": -11, "600 K": -6, "900 K": 0}, "undoped_seebeck_coefficient_by_axis_microvolt_per_K": {"a": {"300 K": -9, "600 K": -17, "900 K": -24}, "b": {"300 K": 9, "600 K": 14, "900 K": 17}, "c": {"300 K": -11, "600 K": -27, "900 K": -43}}, "undoped_conductivity_over_relaxation_time_1e18_per_ohm_m_s": {"300 K": 120, "600 K": 120, "900 K": 120}, "undoped_conductivity_over_relaxation_time_by_axis_1e18_per_ohm_m_s": {"a": {"300 K": 200, "600 K": 200, "900 K": 200}, "b": {"300 K": 160, "600 K": 160, "900 K": 160}, "c": {"300 K": 11, "600 K": 11, "900 K": 11}}, "undoped_carriers_of_each_sign_per_cm3": {"300 K": 2.2e+21, "600 K": 2.1e+21, "900 K": 2.1e+21}, "fermi_level_below_the_valence_band_top_eV": {"300 K": [0.81, 0.82, 0.83, 0.92], "600 K": [0.81, 0.81, 0.82, 0.93], "900 K": [0.81, 0.81, 0.82, 0.93]}, "conductivity_mass_in_electron_masses": {"300 K": [0.9, 0.91, 0.91, 1.0], "600 K": [0.9, 0.9, 0.91, 1.0], "900 K": [0.89, 0.9, 0.91, 1.0]}, "seebeck_mass_in_electron_masses": {"300 K": [null, null, null, null], "600 K": [0.14, 0.14, 0.14, 0.15], "900 K": [0.14, 0.14, 0.14, 0.13]}, "overlap_of_these_bands_eV": 1.6}, "ground_state": {"method": "r²SCAN", "program": "dft", "energy_above_hull_meV_per_atom": 0, "magnetic_order": "none"}, "notes_on_the_results": {"notes": ["The bands are r²SCAN's, corrected by a fit to HSE06's own levels at 51 k-points. Near the edges the fit misses a point that is left out of it by about 5 meV, on average.", "The bands have an overlap of 1.60 eV, against an overlap of 1.45 eV in r²SCAN with spin–orbit coupling. A narrow gap or an overlap can change much with the method, and these results with it.", "Within 0.3 eV of their top, the valence bands have maxima at a point near k = (0.2, 0, 0.01) (2 valleys). Here k is in the reciprocal axes of the conventional cell. Valleys with a barrier of under 15 meV between them count as one. Where two bands cross, the interpolation can make the crossing look like a valley.", "The sums count the calculated bands' states within 1.2 eV of the band edges, with BoltzTraP2's limit on the Fermi function's argument (fd._FD_XMAX) set to 60. For the second set, our script finds the mean squared velocity at each energy in bins of 0.005 meV, on up to eight randomly shifted k-meshes.", "BoltzTraP2 interpolated the bands from 2,665 k-points that symmetry leaves distinct, and misses further points in and around the overlap by about 2 meV. The crystal's lattice planes lie up to 9.6 Å apart, so each k-point near a band edge was put on a line of 16 across the zone, at right angles to those planes. As a check, the sums were repeated with lines of half as many, and with a Fourier series that is smoother from one line to the next, and on a coarser mesh of the interpolated bands, each time with other random shifts. That changes the given tables of Seebeck coefficients and conductivities by 1% or less, with a coefficient's size taken as at least 86 μV/K and at most 500.", "If the real crystal has a gap, even HSE06 may leave it too narrow or closed, since the structure was relaxed without one, which can move the bonds that set it.", "The undoped crystal's own electrons and holes change the coefficient by 10 μV/K or more up to 10²¹ per cm³ at 300 K, up to 10²¹ at 600 K and up to 10²¹ at 900 K, and the second set's often at heavier doping and lower temperature too. Those values, of which some even have their sign reversed, hang on the overlap, and on giving electrons and holes the same relaxation time.", "The undoped values hang on the overlap, and the coefficient above all on the assumption that electrons and holes have the same relaxation time.", "No doping that was calculated gives the coefficient the carriers' own sign, so they have no power factor."]}, "run_times": {"this_property": ["r²SCAN+SOC single point with band energies, 18 runs (7 atoms, 320 k-points): from 9 s (bands at 17 k-points) to 1.9 min (bands at 231 k-points) on 16 vCPUs, summing to 13 min.", "Gaussian-process model of a hybrid's correction to the bands, 3 runs: 1 to 2 s each on 4 vCPUs (AMD EPYC), summing to 5 s.", "HSE06+SOC single point with band energies, 2 runs (7 atoms, 64 k-points, light settings): 6.8 min (bands at 15 k-points) and 7.2 min (bands at 19 k-points) on 16 vCPUs (AMD EPYC).", "BoltzTraP2, band interpolation and Boltzmann transport, 4 runs (7 atoms, 10 bands): from 82 s (1,802 irreducible k-points) to 2.5 min (2,665 irreducible k-points) on 4 vCPUs (AMD EPYC), summing to 7.5 min.", "BoltzTraP2, band interpolation and search for valleys (7 atoms, 10 bands, 824 irreducible k-points): 22 s on 4 vCPUs (AMD EPYC).", "Together these used 7.6 vCPU-hours."]}}